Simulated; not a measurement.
{"material": "amorphous Sb₁₆S₈₄", "nominal_atomic_percent": {"S": 84.0, "Sb": 16.0}, "how_its_cells_were_made": "A learned potential (a NEP) cooled 6 melts of about 100 atoms (starting temperature 1200 K) at 0.7 K/ps, under 0.3 GPa, and another, PET-MAD, annealed them. VASP, in r²SCAN+rVV10 without spin, then relaxed each glass's atoms and volume at 0 K. The melts were cooled under a load, which was chosen to bring six trial glasses near their measured densities. So fast a quench leaves more disorder than a real glass has, and the composition may really crystallise or unmix.", "cell": "Number 5 of 6. One cell's values scatter about the glass's.", "atoms_in_the_cell": {"S": 84, "Sb": 16}, "structure": {"method": "A learned potential's quench, last relaxed in r²SCAN+rVV10 by our DFT code.", "cubic_cell_side_angstrom": 14.038, "positions_angstrom": {"S": [[11.2, 11.42, 11.3], [0.53, 6.26, 3.3], [2.09, 7.59, 6.59], [6.93, 4.95, 7.78], [10.85, 6.68, 10.93], [7.59, 12.19, 7.04], [8.42, 11.53, 0.49], [6.16, 1.88, 4.18], [1.77, 4.63, 9.22], [5.16, 0.12, 3.88], [6.13, 13.22, 2.3], [10.17, 3.13, 0.5], [11.92, 12.96, 0.56], [4.16, 6.36, 10.7], [8.73, 8.97, 11.93], [0.13, 10.69, 9.43], [3.92, 2.8, 10.86], [2.32, 1.82, 2.09], [12.47, 2.32, 11.84], [11.95, 9.46, 13.68], [4.52, 10.11, 5.25], [4.51, 1.36, 9.52], [7.24, 2.53, 11.44], [3.87, 9.38, 12.13], [6.97, 2.88, 7.73], [12.78, 9.08, 6.03], [9.4, 11.49, 3.97], [6.87, 10.32, 7.52], [11.27, 6.23, 3.93], [4.13, 5.52, 12.69], [13.1, 6.95, 8.81], [5.91, 0.27, 0.57], [1.17, 11.13, 0.32], [13.76, 1.13, 12.96], [13.9, 11.42, 3.49], [11.16, 2.09, 7.86], [3.05, 1.87, 0.16], [1.3, 7.64, 13.87], [12.24, 13.81, 4.85], [0.39, 13.62, 11.86], [5.0, 2.23, 7.71], [5.69, 8.77, 12.77], [7.61, 10.51, 4.08], [1.89, 3.16, 10.66], [3.9, 11.44, 12.24], [9.11, 3.86, 4.73], [10.49, 2.42, 4.27], [1.1, 2.02, 7.47], [6.78, 6.86, 4.5], [6.92, 9.02, 11.05], [0.19, 0.31, 8.18], [2.59, 9.02, 2.87], [4.86, 10.25, 7.32], [8.67, 2.2, 1.58], [4.41, 4.94, 5.72], [7.57, 5.64, 9.61], [0.58, 0.72, 2.13], [6.52, 6.75, 2.37], [13.92, 2.68, 5.97], [10.77, 10.14, 3.23], [11.15, 12.39, 7.86], [2.19, 6.4, 10.26], [2.02, 10.85, 8.63], [8.04, 7.87, 1.59], [3.62, 3.97, 4.11], [9.68, 7.64, 7.42], [8.35, 12.66, 10.28], [12.21, 3.51, 6.79], [9.2, 3.01, 11.03], [0.91, 4.25, 0.34], [9.57, 1.02, 2.95], [5.26, 3.31, 3.01], [11.94, 6.19, 0.53], [0.33, 9.8, 11.26], [4.54, 12.01, 10.37], [6.62, 3.33, 13.22], [1.99, 13.58, 5.28], [6.09, 5.35, 13.13], [9.53, 5.34, 3.35], [7.37, 13.46, 8.67], [3.99, 0.07, 13.87], [9.28, 6.98, 12.21], [4.87, 6.91, 5.18], [2.87, 12.62, 9.32]], "Sb": [[6.85, 10.04, 1.73], [1.83, 12.76, 2.95], [10.39, 0.2, 6.34], [13.78, 6.85, 6.42], [13.99, 12.69, 6.29], [9.93, 5.65, 8.82], [11.64, 8.87, 8.26], [10.74, 13.4, 10.03], [2.22, 6.05, 1.52], [10.28, 1.52, 12.67], [13.27, 11.53, 12.78], [2.06, 9.67, 5.26], [10.7, 10.99, 0.96], [12.75, 4.84, 2.43], [13.76, 5.9, 12.98], [0.31, 9.46, 1.92]]}}, "density": {"method": "The volume that VASP's r²SCAN+rVV10 gave after the learned potential's quench.", "known_error": "It was about 4% under the measured density in 32 chalcogenide glasses and films.", "g_per_cm3": 2.79}, "thermal_conductivity": {"method": "Calculated by the harmonic theory of Allen and Feldman, in r²SCAN+rVV10 without spin, by our plane-wave PAW DFT code. That relaxed the cell's atoms again at its volume, to 0.003 eV/Å, and found its force constants by perturbation theory, at 300 eV and Γ. They were interpolated to 4×4×4 wavevectors, with the long-ranged forces of the Born charges. A mode's diffusivity sums its couplings to the others by the heat flux, and we gave that sum's delta function a Gaussian's standard deviation of 0.56 meV, which is four spacings of the lower half of the modes. The modes have Bose–Einstein statistics, and the structure is frozen at every temperature. Anharmonicity, the long free paths of sound waves, any electrons' heat and a film's interfaces are left out.", "known_error": "It usually reads low, and it failed its check on changes. For about 35 chalcogenide glasses and films at room temperature, it gave a median of about 0.75 of the measured value, and 0.6 to 1.15 for eight in ten. Most bulk selenides read about 0.7, as did Ge₂Sb₂Te₅, the best-measured film, while one laboratory's films and two Te-rich glasses mostly read high. It followed the changes among bulk Ge–Ga–Se glasses, but among like tellurides it did worse than assuming none. Other temperatures are unchecked, and many such glasses soften or crystallise below 600 K.", "at_300_k_w_per_m_k": 0.15, "along_x_y_and_z_at_300_k_w_per_m_k": [0.149, 0.156, 0.145], "by_temperature_w_per_m_k": {"100 K": 0.133, "150 K": 0.142, "200 K": 0.146, "250 K": 0.149, "300 K": 0.15, "400 K": 0.151, "500 K": 0.152, "600 K": 0.153}}, "run_times": ["r²SCAN+rVV10 relaxation, perturbation theory with a field and Allen–Feldman sums in our DFT code (100 atoms): 636 s on 16 vCPUs (Intel Xeon)."]}